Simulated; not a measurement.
{"formula": "K4U3NpO12", "space_group": "Im-3m", "property": "relaxed structure and formation energy", "method": {"name": "r²SCAN+U (U = 1 eV on uranium and 1 eV on Np)", "program": "dft", "known_error": "On 18 oxides and halides of Np and Pu in our tests, each left out of the fit of its elements' energies, it missed measured formation enthalpies by 0.04 eV per atom on average, but, partly against estimated enthalpies, it put some halides 0.05 to 0.27 too low."}, "notes": ["A learned potential took the relaxation's first steps, and DFT finished it. No distortion of lower symmetry was looked for, except any that an order of spins or orbitals brings, so the crystal may be unstable against one.", "The values with spin–orbit coupling rest on a further run, with no atom moved and the spins started along c. All the others leave it out.", "The hull is built from a list of measured and predicted phases of these elements, in the same method. Most of those were relaxed by a learned potential and then loosely by DFT, which in a few left the potential's cell as it was.", "The energies of the metals with a U, and of O₂, F₂ and Cl₂, each have a shift that is fitted to measured formation enthalpies.", "A label such as O1 counts that element's sites, in the structure's order.", "The formation energy is relative to bcc K, uranium's fitted energy, Np's fitted energy and O₂'s fitted energy.", "Our list of phases has no other structure of this formula, so none was compared.", "The moments on uranium and neptunium are the spins alone, without the orbital moment, which opposes the spin and is usually as large or larger. The real moments on uranium and neptunium, and their order, may be quite different, or they may vanish.", "Uranium and neptunium have no stable isotopes, so this crystal is radioactive.", "The formation energy isn't corrected for spin–orbit coupling.", "In our tests on UO₂, CeO₂ and CeF₃, the gap in r²SCAN+U was about 1 to 3 eV too narrow (against the measured gaps in Chen and Kaltsoyannis, J. Phys. Chem. C 126, 11426, 2022; Lukens et al., Chemical Science, 2023; and Itoh et al., Journal of Luminescence, 2009).", "With spin–orbit coupling a gap in r²SCAN+U is usually too narrow, so it needn't be nearer the real one than the gap without.", "r²SCAN+U can choose the wrong magnetic order, or give one to a crystal that really has none."], "caution": "Some of these results are doubtful; see the notes after them.", "values": {"formation_energy_eV_per_atom": -3.114, "energy_above_hull_meV_per_atom": 11, "band_gap_eV": 1.85, "density_g_per_cm3": 6.78, "volume_Å3_per_atom": 15.92, "magnetic_order": "antiferromagnetic", "kind_of_order_is_decided_in_this_method": true, "net_moment_μB_per_formula_unit": 0.0, "band_gap_with_spin_orbit_eV": 1.45, "dimensions_of_bonding": 3, "is_polar": false, "nearest_neighbours_Å": {"Np–O": 2.15, "U–O": 2.15, "K–O": 3.04}, "neighbours": {"K": "12 O at 3.04 Å [KO₁₂ cuboctahedron]", "U": "6 O at 2.15 Å [UO₆ octahedron]", "Np": "6 O at 2.15 Å [NpO₆ octahedron]", "O1": "2 U at 2.15 Å (180° apart) and 4 K at 3.04 Å", "O2": "1 Np at 2.15 Å, 1 U at 2.15 Å and 4 K at 3.04 Å"}, "shortest_distances_of_other_pairs_Å": {"K–U": 3.73, "K–Np": 3.73}, "lowest_mixture_of_other_formulas": [{"formula": "KUO3", "space_group": "Pm-3m", "share_of_atoms": 0.5, "formation_energy_eV_per_atom": -3.177, "structure_is_from": "the Materials Project"}, {"formula": "K2UO4", "space_group": "I4/mmm", "share_of_atoms": 0.35, "formation_energy_eV_per_atom": -2.821, "structure_is_from": "the Materials Project"}, {"formula": "NpO2", "space_group": "Fm-3m", "share_of_atoms": 0.15, "formation_energy_eV_per_atom": -3.662, "structure_is_from": "the Materials Project"}], "energy_above_that_mixture_meV_per_atom": 11}, "structure": {"cell": {"a": 8.603}, "sites": [["K", "8c", 0.25, 0.25, 0.25], ["U", "6b", 0, 0.5, 0.5], ["Np", "2a", 0, 0, 0], ["O", "12d", 0.25, 0, 0.5], ["O", "12e", 0.2495, 0, 0]], "relaxed_in": "r²SCAN+U (U = 1 eV on uranium and 1 eV on Np)", "before_relaxation": {"source": "a calculated one from the Alexandria database", "space_group": "Im-3m", "cell": {"a": 8.649}, "sites": [["K", "8c", 0.25, 0.25, 0.25], ["U", "6b", 0, 0.5, 0.5], ["Np", "2a", 0, 0, 0], ["O", "12d", 0.25, 0, 0.5], ["O", "12e", 0.2533, 0, 0]]}}, "notes_on_the_results": {"notes": ["Through its 6 O, U shares corners with 4 U (U–O–U 180°) and 2 Np. Through its 6 O, Np shares corners with 6 U. That count leaves out K.", "An order of the f orbitals strains the crystal by up to 0.2% and shifts atoms by up to 0.02 Å, which is averaged out in the structure that is given.", "Occupations of the f shells' natural orbitals, out of 1 for each spin, with U = 1 eV on Np and 1 eV on uranium: U, majority 1.00, 0.23 × 2, 0.22, 0.08 × 3 and minority 0.17 × 2, 0.16, 0.08 × 3, 0.00; Np, majority 1.00, 0.99, 0.29 × 2, 0.18, 0.10 × 2 and minority 0.17 × 3, 0.08 × 2, 0.05, 0.00. These 5f orbitals are found without spin–orbit coupling, which would mix them, so the real states are combinations of them.", "The electrons with a U may settle in several states, and this is the lowest that a search found in this cell. The orbitals with a U have less symmetry than the starting structure, and the atoms were free to follow.", "Whether the band gap is direct is left open, since the calculated cell, of 40 atoms, is nearly 8 copies of a smaller one, whose bands it folds together.", "Its band edges weren't searched for again with spin–orbit coupling, so its gap with that may be too wide."]}, "run_times": {"relaxation_and_ground_state": ["The learned potential PET-OMat, first guess at the structure, which DFT may not use (20 atoms): 8 s on 4 vCPUs (AMD EPYC).", "r²SCAN+U single point, 13 runs: from 14 s (20 atoms, 3×3×3 k-mesh, light settings) to 1.8 min (20 atoms, 3×3×3 k-mesh, spin-polarised) on 4 vCPUs, summing to 12 min.", "r²SCAN+U single point, 4 runs (spin-polarised): from 18 s (20 atoms, 3×3×3 k-mesh) to 58 s (40 atoms, 3×3×3 k-mesh, light settings) on 16 vCPUs, summing to 2.6 min.", "r²SCAN+U search for the lowest filling of the orbitals, 3 runs (spin-polarised, light settings): from 48 s (40 atoms, 4 k-points) to 12 min (20 atoms, 2×2×2 k-mesh) on 4 vCPUs (Intel Xeon), summing to 19 min.", "r²SCAN+U relaxation (20 atoms, 3×3×3 k-mesh, spin-polarised, 7 steps): 3.5 min on 4 vCPUs (Intel Xeon).", "r²SCAN+U relaxation, 5 runs (spin-polarised): from 26 s (20 atoms, 3×3×3 k-mesh, 5 steps) to 2.7 min (40 atoms, 54 k-points, 4 steps) on 16 vCPUs, summing to 5.6 min.", "r²SCAN+U single point with band energies, 3 runs (40 atoms, spin-polarised): from 36 s (54 k-points, bands at 28 k-points) to 84 s (54 k-points, bands at 20 k-points) on 16 vCPUs, summing to 2.6 min.", "r²SCAN+U+SOC single point with band energies (40 atoms, 3×3×3 k-mesh, bands at 8 k-points): 7.5 min on 16 vCPUs (AMD EPYC).", "Together these used 7.2 vCPU-hours."]}}